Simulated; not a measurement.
{"material": "BaSnO₃/LaSc₀.₅Y₀.₅O₃ on BaSnO₃(001)", "family": "junctions of perovskite oxides", "design": {"substrate": "BaSnO3", "face": "001", "first": "BaSnO3", "second": "LaSc0.5Y0.5O3"}, "junction": "BaSnO₃/LaSc₀.₅Y₀.₅O₃ on BaSnO₃(001)", "structure": "perovskite", "substrate": "BaSnO₃", "face": "(001)", "method": {"program": "dft", "version": "0.2.0 for most permittivities and relaxations of superlattices", "settings": "PAW at 520 eV. Each layer is relaxed in r²SCAN as a strained bulk crystal. Its band edges are those of a dielectric-dependent hybrid, which is PBE0 with its share of exact exchange set once to the inverse of the layer's electronic permittivity in r²SCAN. r²SCAN adds the shifts from a finer k-mesh and from spin–orbit coupling. The potentials at the atoms of an r²SCAN superlattice line up the two layers, whose middles are held while the interfaces relax, and the barriers are the mean of its two interfaces'."}, "check_against_measurements": {"summary": "The barrier for holes was compared with five measured junctions (Schafranek et al., 2011; Treske et al., 2015; Baniecki et al., 2017; Kim et al., 2019; Hoffmann et al., 2026), which are too few for a verdict. Two of the five are photoemission values that their authors think 0.3 and 0.4 eV too small, and two more junctions were left out since laboratories disagree. Its mean error was 0.58 eV in a value, more than the measured values' mean size of 0.34 eV, and 0.43 eV in a change between two junctions, which beats predicting no change (0.73 eV) only through one of the five. Two barriers calculated as 1.1 eV were measured as 0.16 and 0.30 eV, and one calculated as −0.54 eV as 0.15 eV. HSE06, which hadn't been chosen beforehand, did better on the same five, with 0.37 eV in a value and 0.16 eV in a change. The barrier for electrons did worse than predicting no change, with a mean error of 1.2 eV on six junctions, whose values were derived from valence offsets and gaps, or from tunnelling fits that their authors call underestimates (Kim et al., 2017 and 2019; Cho et al., 2021). Alloys and the gaps are unchecked.", "properties": {"barrier for holes": {"bar": "missed, with too few cases, an error in a change of 0.43 eV, against a bar of 0.35 and 0.73 for predicting no change, and an error in a value of 0.58 eV, against a bar of 0.17", "least_change_taken_as_resolved": "0.75 eV"}}, "failed": {"barrier for electrons": "an error in a change of 0.83 eV, against a bar of 0.13 and 0.27 for predicting no change"}}, "warnings": "An alloy is one small ordered cell, the interfaces are undoped, and the atoms don't vibrate. Whether a layer could be grown, or would relax its strain, separate or take another structure, is untested. Each bulk layer keeps a centre of inversion, so a ferroelectric is calculated unpolarised. The superlattice's free planes can polarise. In five junctions with a titanate, barring their moves in the plane changed the r²SCAN line-up by up to 0.05 eV. Relaxed in the DFT code's r²SCAN, eleven alloys' lattice constants lay from 0.1% below to 0.8% above the interpolated ones, so an alloy's strains can be out by that much. Two B cations in equal amounts are in rock-salt order, whose gap may be far from a random alloy's. The layers share an AO plane at one interface and a BO₂ plane at the other, and the barriers are the mean of the two. Those planes leave no charge even where the cations' valences differ, so any electron gas is left out.", "definitions": "The barrier for electrons is the second layer's conduction edge less the first's, and that for holes is the first's valence edge less the second's. Of the four methods, the last is the result, and the only one that the check against measurements speaks of. The substrate only sets the lattice in the plane. Strain is positive under tension, against a lattice that in an alloy is interpolated linearly between calculated ones.", "barriers_from_the_first_layer_into_the_second_eV": {"r²SCAN": {"electrons": 3.48, "holes": -0.33}, "HSE06": {"electrons": 4.006, "holes": -0.448}, "dielectric-dependent hybrid": {"electrons": 4.009, "holes": -0.471}, "that hybrid with spin–orbit coupling": {"electrons": 4.012, "holes": -0.476}}, "calculated_alignment": "staggered (type II)", "layers": [{"material": "BaSnO₃", "is_an_ordered_model_of_an_alloy": false, "strains_along_the_cell_vectors_in_the_plane_percent": [0.0, 0.0], "principal_strains_in_the_plane_percent": [0.0, 0.0], "strain_along_the_growth_percent": 0.01, "mean_bonds_A": {"Sn–O": 2.066}, "mean_B_O_B_angles_degrees": {"in the plane": 180.0, "across the plane": 180.0}, "electronic_permittivity_r2scan": 4.35, "share_of_exact_exchange": 0.23, "orbitals_of_the_edges_r2scan": {"valence": {"O 2p": 1.0}, "conduction": {"O 2s": 0.264, "Sn 5s": 0.685, "Ba 5s": 0.006, "Ba 6s": 0.045}}, "gap_eV": {"r²SCAN": 1.566, "HSE06": 2.514, "dielectric-dependent hybrid": 3.029, "that hybrid with spin–orbit coupling": 3.031}, "structure_before_relaxing_A": {"symbols": ["O", "O", "O", "O", "O", "O", "O", "O", "O", "O", "O", "O", "Sn", "Sn", "Sn", "Sn", "Ba", "Ba", "Ba", "Ba"], "cell": [[5.842, 0.0, 0.0], [0.0, 5.842, 0.0], [0.0, 0.0, 8.262]], "positions": [[1.31445, 1.60655, -0.206546], [4.23545, 1.31445, 0.206546], [1.60655, 4.52755, -0.206546], [4.52755, 4.23545, 0.206546], [0.292106, 0.0, 2.0655], [2.628894, 2.921, 2.0655], [1.31445, 1.60655, 4.337546], [4.23545, 1.31445, 3.924454], [1.60655, 4.52755, 4.337546], [4.52755, 4.23545, 3.924454], [-0.292106, 0.0, 6.1965], [3.213106, 2.921, 6.1965], [0.0, 0.0, 0.0], [2.921, 2.921, 0.0], [0.0, 0.0, 4.131], [2.921, 2.921, 4.131], [2.921, 0.0, 2.0655], [0.0, 2.921, 2.0655], [2.921, 0.0, 6.1965], [0.0, 2.921, 6.1965]]}, "structure_after_relaxing_A": {"symbols": ["O", "O", "O", "O", "O", "O", "O", "O", "O", "O", "O", "O", "Sn", "Sn", "Sn", "Sn", "Ba", "Ba", "Ba", "Ba"], "cell": [[5.842, 0.0, 0.0], [0.0, 5.842, 0.0], [0.0, 0.0, 8.262715]], "positions": [[1.460458, 1.460565, 8.26254], [4.381458, 1.460435, 0.000175], [1.460542, 4.381565, 8.26254], [4.381542, 4.381435, 0.000175], [0.000294, 3.1e-05, 2.065679], [2.920706, 2.921031, 2.065679], [1.460458, 1.460565, 4.131533], [4.381458, 1.460435, 4.131183], [1.460542, 4.381565, 4.131533], [4.381542, 4.381435, 4.131183], [5.841706, -3.1e-05, 6.197037], [2.921294, 2.920969, 6.197037], [0.0, 0.0, 0.0], [2.921, 2.921, 0.0], [0.0, 0.0, 4.131358], [2.921, 2.921, 4.131358], [2.921014, 0.000143, 2.065679], [-1.4e-05, 2.921143, 2.065679], [2.920986, -0.000143, 6.197037], [1.4e-05, 2.920857, 6.197037]]}}, {"material": "LaSc₀.₅Y₀.₅O₃", "is_an_ordered_model_of_an_alloy": true, "strains_along_the_cell_vectors_in_the_plane_percent": [-0.43, -0.43], "principal_strains_in_the_plane_percent": [-0.43, -0.43], "strain_along_the_growth_percent": 0.51, "mean_bonds_A": {"Sc–O": 2.119, "Y–O": 2.244}, "mean_B_O_B_angles_degrees": {"in the plane": 144.4, "across the plane": 141.9}, "electronic_permittivity_r2scan": 4.44, "share_of_exact_exchange": 0.225, "orbitals_of_the_edges_r2scan": {"valence": {"O 2p": 0.937, "La 5p": 0.022, "La 5d": 0.016, "La 4f": 0.009}, "conduction": {"O 2p": 0.022, "Sc 3d": 0.313, "Y 4d": 0.209, "La 5d": 0.106, "La 4f": 0.348}}, "gap_eV": {"r²SCAN": 4.716, "HSE06": 6.072, "dielectric-dependent hybrid": 6.568, "that hybrid with spin–orbit coupling": 6.567}, "structure_before_relaxing_A": {"symbols": ["O", "O", "O", "O", "O", "O", "O", "O", "O", "O", "O", "O", "Sc", "Y", "Y", "Sc", "La", "La", "La", "La"], "cell": [[5.842, 0.0, 0.0], [0.0, 5.842, 0.0], [0.0, 0.0, 8.318285]], "positions": [[1.31445, 1.60655, -0.207962], [4.23545, 1.31445, 0.207962], [1.60655, 4.52755, -0.207962], [4.52755, 4.23545, 0.207962], [0.292093, 0.0, 2.079571], [2.628907, 2.921, 2.079571], [1.31445, 1.60655, 4.367105], [4.23545, 1.31445, 3.951181], [1.60655, 4.52755, 4.367105], [4.52755, 4.23545, 3.951181], [-0.292093, 0.0, 6.238714], [3.213093, 2.921, 6.238714], [0.0, 0.0, 0.0], [2.921, 2.921, 0.0], [0.0, 0.0, 4.159143], [2.921, 2.921, 4.159143], [2.921, 0.0, 2.079571], [0.0, 2.921, 2.079571], [2.921, 0.0, 6.238714], [0.0, 2.921, 6.238714]]}, "structure_after_relaxing_A": {"symbols": ["O", "O", "O", "O", "O", "O", "O", "O", "O", "O", "O", "O", "Sc", "Y", "Y", "Sc", "La", "La", "La", "La"], "cell": [[5.842, 0.0, 0.0], [0.0, 5.842, 0.0], [0.070881, 0.0, 8.339279]], "positions": [[1.180391, 1.722013, 7.823418], [4.151909, 1.130091, 0.518539], [1.760972, 4.711909, 7.82074], [4.73249, 4.119987, 0.515861], [0.688879, 0.254651, 2.016556], [2.267561, 3.175651, 2.153083], [1.26635, 1.790909, 4.688179], [4.065951, 1.198987, 3.653778], [1.846931, 4.643013, 4.685501], [4.646531, 4.051091, 3.6511], [5.224002, -0.254651, 6.322723], [3.64532, 2.666349, 6.186196], [0.0, 0.0, 0.0], [2.921, 2.921, 0.0], [0.035441, 0.0, 4.16964], [2.956441, 2.921, 4.16964], [3.015995, -0.257801, 2.096575], [-0.059554, 2.663199, 2.073065], [2.896886, 0.257801, 6.242704], [0.130436, 3.178801, 6.266215]]}}], "superlattice": {"thicknesses_A": {"BaSnO₃": 22.7, "LaSc₀.₅Y₀.₅O₃": 27.1}, "atoms_held": [1, 3, 6, 8, 11, 14, 17, 20, 23, 26, 29, 31, 34, 36, 39, 42, 45, 48, 51, 53, 56, 59, 63, 66, 70, 73, 76, 79, 82, 85, 89, 92, 95, 98, 102, 105, 108, 111, 115, 118], "structure_before_relaxing_A": {"symbols": ["O", "O", "O", "O", "O", "O", "O", "O", "O", "O", "O", "O", "O", "O", "O", "O", "O", "O", "O", "O", "O", "O", "O", "O", "O", "O", "O", "O", "O", "O", "O", "O", "O", "Sn", "Sn", "Sn", "Sn", "Sn", "Sn", "Sn", "Sn", "Sn", "Sn", "Sn", "Ba", "Ba", "Ba", "Ba", "Ba", "Ba", "Ba", "Ba", "Ba", "Ba", "Ba", "O", "O", "O", "O", "O", "O", "O", "O", "O", "O", "O", "O", "O", "O", "O", "O", "O", "O", "O", "O", "O", "O", "O", "O", "O", "O", "O", "O", "O", "O", "O", "O", "O", "O", "O", "O", "O", "O", "O", "Sc", "Sc", "Sc", "Y", "Y", "Y", "Y", "Y", "Y", "Y", "Sc", "Sc", "Sc", "La", "La", "La", "La", "La", "La", "La", "La", "La", "La", "La", "La", "La"], "cell": [[5.842, 0.0, 0.0], [0.0, 5.842, 0.0], [0.230363, 0.0, 49.825123]], "positions": [[1.690821, 1.460565, 49.824948], [1.460458, 1.460565, 8.26254], [1.460458, 1.460565, 16.525255], [4.381458, 1.460435, 8.26289], [4.381458, 1.460435, 16.525605], [1.690905, 4.381565, 49.824948], [1.460542, 4.381565, 8.26254], [1.460542, 4.381565, 16.525255], [4.381542, 4.381435, 8.26289], [4.381542, 4.381435, 16.525605], [5.842294, 3.1e-05, 2.065679], [5.842294, 3.1e-05, 10.328394], [5.842294, 3.1e-05, 18.591109], [2.920706, 2.921031, 2.065679], [2.920706, 2.921031, 10.328394], [2.920706, 2.921031, 18.591109], [1.460458, 1.460565, 4.131533], [1.460458, 1.460565, 12.394248], [1.460458, 1.460565, 20.656963], [4.381458, 1.460435, 4.131183], [4.381458, 1.460435, 12.393898], [4.381458, 1.460435, 20.656613], [1.460542, 4.381565, 4.131533], [1.460542, 4.381565, 12.394248], [1.460542, 4.381565, 20.656963], [4.381542, 4.381435, 4.131183], [4.381542, 4.381435, 12.393898], [4.381542, 4.381435, 20.656613], [5.841706, 5.841969, 6.197037], [5.841706, 5.841969, 14.459752], [2.921294, 2.920969, 6.197037], [2.921294, 2.920969, 14.459752], [2.921294, 2.920969, 22.722467], [-0.0, 0.0, -0.0], [5.842, 0.0, 8.262715], [5.842, 0.0, 16.52543], [2.921, 2.921, 8.262715], [2.921, 2.921, 16.52543], [5.842, 0.0, 4.131358], [5.842, 0.0, 12.394073], [5.842, 0.0, 20.656788], [2.921, 2.921, 4.131358], [2.921, 2.921, 12.394073], [2.921, 2.921, 20.656788], [2.921014, 0.000143, 2.065679], [2.921014, 0.000143, 10.328394], [2.921014, 0.000143, 18.591109], [5.841986, 2.921143, 2.065679], [5.841986, 2.921143, 10.328394], [5.841986, 2.921143, 18.591109], [2.920986, 5.841857, 6.197037], [2.920986, 5.841857, 14.459752], [5.842014, 2.920857, 6.197037], [5.842014, 2.920857, 14.459752], [5.842014, 2.920857, 22.722467], [1.12723, 1.722013, 24.291425], [1.198111, 1.722013, 32.630704], [1.268992, 1.722013, 40.969983], [4.169629, 1.130091, 25.325825], [4.24051, 1.130091, 33.665104], [4.311391, 1.130091, 42.004383], [4.151909, 1.130091, 0.518539], [1.707811, 4.711909, 24.288747], [1.778692, 4.711909, 32.628026], [1.849573, 4.711909, 40.967305], [4.75021, 4.119987, 25.323147], [4.821091, 4.119987, 33.662426], [4.891972, 4.119987, 42.001705], [4.73249, 4.119987, 0.515861], [0.706599, 0.254651, 26.823842], [0.77748, 0.254651, 35.163121], [0.848361, 0.254651, 43.5024], [2.285281, 3.175651, 26.960369], [2.356162, 3.175651, 35.299648], [2.427043, 3.175651, 43.638927], [1.28407, 1.790909, 29.495465], [1.354951, 1.790909, 37.834744], [1.425832, 1.790909, 46.174023], [4.083671, 1.198987, 28.461064], [4.154552, 1.198987, 36.800343], [4.225433, 1.198987, 45.139622], [1.864651, 4.643013, 29.492787], [1.935532, 4.643013, 37.832066], [2.006413, 4.643013, 46.171345], [4.664251, 4.051091, 28.458386], [4.735132, 4.051091, 36.797665], [4.806013, 4.051091, 45.136944], [5.170841, 5.587349, 22.79073], [5.241722, 5.587349, 31.130009], [5.312603, 5.587349, 39.469288], [5.383484, 5.587349, 47.808567], [3.66304, 2.666349, 30.993482], [3.733921, 2.666349, 39.332761], [3.804802, 2.666349, 47.67204], [5.85972, -0.0, 24.807286], [5.930601, -0.0, 33.146565], [6.001482, -0.0, 41.485844], [2.93872, 2.921, 24.807286], [3.009601, 2.921, 33.146565], [3.080482, 2.921, 41.485844], [2.921, 2.921, -0.0], [5.895161, -0.0, 28.976926], [5.966042, -0.0, 37.316205], [6.036923, -0.0, 45.655484], [2.974161, 2.921, 28.976926], [3.045042, 2.921, 37.316205], [3.115923, 2.921, 45.655484], [3.033715, 5.584199, 26.903861], [3.104596, 5.584199, 35.24314], [3.175477, 5.584199, 43.582419], [5.800166, 2.663199, 26.880351], [5.871047, 2.663199, 35.21963], [5.941928, 2.663199, 43.558909], [2.843725, 0.257801, 22.710711], [2.914606, 0.257801, 31.04999], [2.985487, 0.257801, 39.389269], [3.056368, 0.257801, 47.728548], [0.148156, 3.178801, 31.073501], [0.219037, 3.178801, 39.41278], [0.289918, 3.178801, 47.752059]]}, "structure_after_relaxing_A": {"symbols": ["O", "O", "O", "O", "O", "O", "O", "O", "O", "O", "O", "O", "O", "O", "O", "O", "O", "O", "O", "O", "O", "O", "O", "O", "O", "O", "O", "O", "O", "O", "O", "O", "O", "Sn", "Sn", "Sn", "Sn", "Sn", "Sn", "Sn", "Sn", "Sn", "Sn", "Sn", "Ba", "Ba", "Ba", "Ba", "Ba", "Ba", "Ba", "Ba", "Ba", "Ba", "Ba", "O", "O", "O", "O", "O", "O", "O", "O", "O", "O", "O", "O", "O", "O", "O", "O", "O", "O", "O", "O", "O", "O", "O", "O", "O", "O", "O", "O", "O", "O", "O", "O", "O", "O", "O", "O", "O", "O", "O", "Sc", "Sc", "Sc", "Y", "Y", "Y", "Y", "Y", "Y", "Y", "Sc", "Sc", "Sc", "La", "La", "La", "La", "La", "La", "La", "La", "La", "La", "La", "La", "La"], "cell": [[5.842, 0.0, 0.0], [0.0, 5.842, 0.0], [0.230363, 0.0, 49.825123]], "positions": [[1.345972, 1.652327, 49.353594], [1.460458, 1.460565, 8.26254], [1.442171, 1.477936, 16.507875], [4.381458, 1.460435, 8.26289], [4.371037, 1.455177, 16.579235], [1.843817, 4.714171, 49.344313], [1.460542, 4.381565, 8.26254], [1.470893, 4.395223, 16.468722], [4.381542, 4.381435, 8.26289], [4.391516, 4.369217, 16.556823], [6.017717, 0.028283, 2.045732], [5.842294, 3.1e-05, 10.328394], [5.949264, -0.053316, 18.596641], [2.767556, 2.927492, 2.146072], [2.920706, 2.921031, 10.328394], [2.793485, 2.959623, 18.590238], [1.485227, 1.413269, 4.236964], [1.460458, 1.460565, 12.394248], [1.549148, 1.362167, 20.795129], [4.401075, 1.461823, 4.095776], [4.381458, 1.460435, 12.393898], [4.439901, 1.517618, 20.445499], [1.419642, 4.346808, 4.231256], [1.460542, 4.381565, 12.394248], [1.459961, 4.38711, 20.854334], [4.368652, 4.394481, 4.090671], [4.381542, 4.381435, 12.393898], [4.277999, 4.481741, 20.612181], [5.793408, 5.83764, 6.211795], [5.841706, 5.841969, 14.459752], [2.965623, 2.920119, 6.208666], [2.921294, 2.920969, 14.459752], [3.138342, 2.680868, 22.635844], [-0.071838, 0.010313, -0.072709], [5.842, 0.0, 8.262715], [5.849057, -0.001712, 16.52719], [2.921, 2.921, 8.262715], [2.909222, 2.926164, 16.520951], [5.854181, -0.010088, 4.139919], [5.842, 0.0, 12.394073], [5.82665, 0.01197, 20.670669], [2.902981, 2.911658, 4.159412], [2.921, 2.921, 12.394073], [2.936537, 2.927213, 20.642158], [2.922704, -0.021363, 2.148807], [2.921014, 0.000143, 10.328394], [2.919946, 0.008424, 18.585338], [5.82471, 2.882393, 2.142678], [5.841986, 2.921143, 10.328394], [5.836572, 2.93109, 18.568787], [2.924354, 5.836, 6.212488], [2.920986, 5.841857, 14.459752], [5.836239, 2.915118, 6.211608], [5.842014, 2.920857, 14.459752], [5.860947, 2.98444, 22.734042], [1.069886, 1.796157, 24.672225], [1.198111, 1.722013, 32.630704], [1.272107, 1.726122, 40.959784], [4.131275, 1.071662, 25.115571], [4.24051, 1.130091, 33.665104], [4.321375, 1.144505, 41.995174], [4.082004, 1.086344, 0.103786], [1.89295, 4.860989, 24.341829], [1.778692, 4.711909, 32.628026], [1.847982, 4.713602, 40.958867], [4.780016, 4.121783, 25.252022], [4.821091, 4.119987, 33.662426], [4.884388, 4.135756, 41.999989], [4.768321, 4.095127, 0.099058], [0.675658, 0.171675, 26.847204], [0.77748, 0.254651, 35.163121], [0.867561, 0.268718, 43.462604], [2.309948, 3.218712, 26.974782], [2.356162, 3.175651, 35.299648], [2.422141, 3.185316, 43.613011], [1.30016, 1.784369, 29.484695], [1.354951, 1.790909, 37.834744], [1.418389, 1.801518, 46.14716], [4.098971, 1.224488, 28.394343], [4.154552, 1.198987, 36.800343], [4.225848, 1.193607, 45.124672], [1.843358, 4.626426, 29.529432], [1.935532, 4.643013, 37.832066], [2.033057, 4.665969, 46.125678], [4.656817, 4.068939, 28.448807], [4.735132, 4.051091, 36.797665], [4.830411, 4.035708, 45.139834], [5.460822, 5.881665, 22.690179], [5.231965, 5.589188, 31.137137], [5.312603, 5.587349, 39.469288], [5.46614, 5.657862, 47.715725], [3.674342, 2.658866, 30.991555], [3.733921, 2.666349, 39.332761], [3.737326, 2.699513, 47.607623], [5.950464, -0.00199, 24.838993], [5.930601, 0.0, 33.146565], [6.004251, 0.006122, 41.465879], [2.914092, 2.912897, 24.849547], [3.009601, 2.921, 33.146565], [3.080178, 2.926226, 41.47103], [2.933989, 2.962582, -0.044603], [5.885419, 0.001452, 28.981413], [5.966042, 0.0, 37.316205], [6.068908, 0.000193, 45.588865], [2.992925, 2.936521, 28.978212], [3.045042, 2.921, 37.316205], [3.093895, 2.932196, 45.6164], [3.04966, 5.602516, 26.840732], [3.104596, 5.584199, 35.24314], [3.186869, 5.588554, 43.560356], [5.843226, 2.669832, 26.855709], [5.871047, 2.663199, 35.21963], [5.938595, 2.665811, 43.534985], [3.008074, 0.137645, 22.702759], [2.905292, 0.25741, 31.048068], [2.985487, 0.257801, 39.389269], [3.078645, 0.286465, 47.696923], [0.160719, 3.182392, 31.062137], [0.219037, 3.178801, 39.41278], [0.21688, 3.161011, 47.714058]]}}, "run_times": ["r²SCAN relaxation of a strained layer in the DFT code, 4 runs (20 atoms): 31 to 152 s each on 16 vCPUs (AMD EPYC, Intel Xeon).", "r²SCAN bands and permittivity of a strained layer in the DFT code, 2 runs (20 atoms): 57 to 82 s each on 16 vCPUs (AMD EPYC, Intel Xeon).", "r²SCAN, HSE06, dielectric-dependent hybrid and spin–orbit levels of a strained layer in the DFT code, 2 runs (20 atoms): 113 to 214 s each on 16 vCPUs (AMD EPYC, Intel Xeon).", "r²SCAN relaxation of the superlattice (120 atoms): 619 s on 16 vCPUs (Intel Xeon)."]}